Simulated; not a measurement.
{"material": "amorphous Co₃₅Fe₂₇B₂₄Si₁₄", "nominal_atomic_percent": {"B": 24.0, "Co": 35.0, "Fe": 27.0, "Si": 14.0}, "how_its_cells_were_made": "The learned potential PET-OMat-S 1.0 cooled 4 melts of about 100 atoms (starting temperature 2400 to 2700 K) at 66 to 74 K/ps, with its pressure corrected to DFT's, to 45% of their starting temperature, and then to 300 K in a few ps. VASP, in r²SCAN at one k-point, with collinear spin from a ferromagnetic start, then relaxed each glass's atoms and volume at 0 K. So fast a quench leaves more disorder than a real glass has, and the composition may really crystallise or unmix.", "cell": "Number 3 of 4. One cell's values scatter about the glass's.", "atoms_in_the_cell": {"B": 24, "Co": 34, "Fe": 27, "Si": 14}, "structure": {"method": "A learned potential's quench, relaxed in r²SCAN by VASP.", "cubic_cell_side_angstrom": 9.881, "positions_angstrom": {"B": [[8.57, 5.63, 9.57], [9.87, 8.57, 9.22], [3.87, 7.87, 8.5], [1.15, 6.19, 7.43], [2.37, 9.59, 5.06], [9.4, 3.85, 6.51], [2.39, 9.13, 3.31], [4.29, 6.23, 8.96], [8.4, 9.33, 3.49], [8.77, 2.32, 5.96], [5.36, 3.57, 0.66], [5.4, 9.15, 2.29], [1.59, 8.71, 0.48], [3.47, 3.66, 0.27], [2.99, 5.88, 2.71], [6.28, 3.14, 9.0], [5.56, 0.25, 0.58], [1.72, 6.12, 5.6], [5.95, 3.27, 2.42], [5.68, 8.5, 5.98], [8.9, 1.57, 8.85], [4.22, 0.97, 7.62], [6.99, 2.08, 5.62], [6.95, 7.92, 8.78]], "Co": [[0.87, 0.65, 9.39], [1.28, 0.29, 1.92], [9.63, 9.66, 7.39], [8.32, 0.43, 5.29], [5.76, 0.51, 5.84], [8.05, 7.32, 0.43], [1.58, 4.32, 6.43], [6.77, 2.1, 0.92], [5.57, 2.49, 7.16], [7.27, 9.45, 1.77], [5.66, 9.66, 8.35], [4.66, 4.28, 8.65], [7.91, 3.13, 7.75], [5.51, 7.25, 7.57], [2.84, 1.27, 3.44], [1.78, 8.15, 8.36], [3.06, 7.19, 0.44], [9.85, 3.43, 4.56], [3.51, 9.32, 1.7], [1.23, 5.35, 3.67], [2.37, 5.08, 8.82], [9.82, 4.7, 8.36], [9.22, 7.18, 7.9], [2.63, 7.46, 4.46], [2.08, 4.96, 1.25], [5.4, 8.05, 0.31], [3.27, 6.28, 6.95], [4.9, 1.4, 2.25], [0.42, 2.32, 7.59], [0.52, 9.2, 4.02], [8.71, 7.34, 3.0], [3.42, 1.44, 5.85], [4.7, 1.87, 9.53], [8.08, 3.16, 2.76]], "Fe": [[9.58, 5.83, 5.75], [7.5, 3.97, 5.35], [6.42, 5.8, 9.23], [4.37, 7.3, 2.76], [1.08, 2.88, 2.37], [1.46, 7.42, 2.27], [4.61, 5.46, 1.14], [9.15, 1.58, 1.11], [3.54, 5.12, 4.65], [6.87, 1.22, 3.51], [9.64, 5.01, 1.53], [6.59, 8.52, 4.08], [3.67, 3.67, 2.6], [5.63, 5.02, 6.39], [1.19, 8.08, 6.17], [3.37, 9.73, 9.3], [0.69, 6.63, 0.01], [8.07, 9.62, 9.38], [0.85, 1.35, 5.48], [3.73, 8.84, 6.63], [7.17, 4.89, 1.42], [7.43, 8.64, 6.92], [5.16, 2.84, 4.51], [7.18, 6.64, 5.47], [5.92, 5.13, 3.66], [4.37, 9.42, 4.19], [2.72, 2.5, 8.32]], "Si": [[3.73, 3.71, 6.57], [8.55, 5.19, 3.68], [1.99, 0.42, 7.34], [7.83, 5.41, 7.34], [2.82, 1.67, 1.02], [6.55, 7.07, 2.1], [8.33, 3.48, 9.87], [2.29, 3.16, 4.53], [8.95, 8.08, 5.28], [7.42, 0.99, 7.46], [1.01, 3.22, 9.83], [4.8, 6.96, 5.13], [9.45, 1.36, 3.43], [9.47, 8.87, 1.47]]}}, "density": {"method": "The volume that VASP's r²SCAN gave after the learned potential's quench.", "known_error": "Against 31 measured amorphous metals it was 3% high on average, and its root-mean-square error in a change was 9%.", "g_per_cm3": 7.17}}